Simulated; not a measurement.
{"formula": "Ba2MgZn3Ge4", "space_group": "P-4m2", "property": "electric field gradients and quadrupole couplings", "method": {"name": "r²SCAN", "program": "dft", "known_error": "In our tests on 74 crystals, 83 quadrupole couplings of various elements lay typically 10% from the measured ones, and within 25% four times in five, though small ones can be far off."}, "notes": ["The gradients are for atoms at rest. Vzz is the tensor's principal value of largest size. A coupling is the size of eQVzz/h, for the isotope's tabulated quadrupole moment Q (Stone, IAEA, INDC(NDS)-0833, 2021). A site's number counts its element's sites in the structure's order."], "caution": "Some of these results are doubtful; see the notes after them.", "values": {"sites": {"Ba": {"Vzz_1e21_V_per_m2": 4.53, "asymmetry": 0.23, "isotope": "137Ba", "quadrupole_coupling_size_MHz": 25.9, "highest_NQR_line_MHz": 13.1}, "Mg": {"Vzz_1e21_V_per_m2": -0.66, "asymmetry": 0.0, "isotope": "25Mg", "quadrupole_coupling_size_MHz": 3.18, "highest_NQR_line_MHz": 0.954}, "Zn1": {"Vzz_1e21_V_per_m2": -0.74, "asymmetry": 0.0, "Vzz_axis": "along c", "isotope": "67Zn", "quadrupole_coupling_size_MHz": 2.18, "highest_NQR_line_MHz": 0.654}, "Zn2": {"Vzz_1e21_V_per_m2": -2.06, "asymmetry": 0.07, "Vzz_axis": "along c (towards a neighbouring Ge)", "isotope": "67Zn", "quadrupole_coupling_size_MHz": 6.09, "highest_NQR_line_MHz": 1.82}, "Ge1": {"Vzz_1e21_V_per_m2": -15.6, "asymmetry": 0.0, "isotope": "73Ge", "quadrupole_coupling_size_MHz": 73.8, "highest_NQR_line_MHz": 12.3}, "Ge2": {"Vzz_1e21_V_per_m2": -16.1, "asymmetry": 0.0, "isotope": "73Ge", "quadrupole_coupling_size_MHz": 76.3, "highest_NQR_line_MHz": 12.7}, "Ge3": {"Vzz_1e21_V_per_m2": -7.22, "asymmetry": 0.21, "isotope": "73Ge", "quadrupole_coupling_size_MHz": 34.2, "highest_NQR_line_MHz": 5.68}}}, "structure": {"cell": {"a": 4.518, "c": 10.925}, "sites": [["Ba", "2g", 0, 0.5, 0.2549], ["Mg", "1a", 0, 0, 0], ["Zn", "1b", 0.5, 0.5, 0], ["Zn", "2g", 0, 0.5, 0.6274], ["Ge", "1c", 0.5, 0.5, 0.5], ["Ge", "1d", 0, 0, 0.5], ["Ge", "2g", 0, 0.5, 0.863]], "relaxed_in": "r²SCAN", "starting_structure": "a calculated one from the Alexandria database"}, "ground_state": {"method": "r²SCAN", "program": "dft", "energy_above_hull_meV_per_atom": 8, "magnetic_order": "none"}, "notes_on_the_results": {"notes": ["At Ba, Mg, Ge1, Ge2 and Ge3, a coarser mesh of k-points may change the gradient by up to a quarter, or by 0.04 × 10²¹ V/m² where it is small."]}, "run_times": {"this_property": ["r²SCAN single point with electric field gradients (10 atoms, 1,690 k-points): 25 s on 16 vCPUs (AMD EPYC).", "r²SCAN single point with electric field gradients (10 atoms, 784 k-points): 47 s on 4 vCPUs (AMD EPYC).", "Together these used 9.8 vCPU-minutes."]}}